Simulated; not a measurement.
{"formula": "Ba4Bi3", "space_group": "I-43d", "property": "surface energy and work function", "of": {"face": "(1 0 0)", "termination": "half a plane of Bi, with 2 Ba at 0.78 Å beneath it as cut"}, "method": {"name": "r²SCAN+rVV10 on a slab", "program": "dft", "known_error": "In our r²SCAN tests, work functions were 0.2 eV too low on average and up to 0.7 (37 faces of 16 crystals), and five elements' mean surface energies within 21% of measurement; compounds' are untested."}, "notes": ["The surface stress is rough: in our test on one face of a metal, it went from 0.8 to 1.9 N/m with the mesh and the thickness.", "The cut leaves half of one plane on each side, and a face that ends in a whole plane can have very different values.", "The cut breaks 14.3 Ba–Bi (3.56 to 3.78 Å) and 3.6 Ba–Ba (4.05 Å) bonds per nm², for the two new faces together.", "The slab is bare and stoichiometric. A learned potential (PET-OMat) chose its cut and starting positions, from which r²SCAN+rVV10 relaxed it, with its middle held. A reconstruction may have been missed, and no other thickness was tried.", "The values leave out spin–orbit coupling.", "The remaining notes are on the crystal's structure and ground state.", "A real form can lie above another if it is made at high pressure or temperature. DFT can also misrank two forms, as r²SCAN puts rutile above anatase, and hcp Co above bcc."], "caution": "Some of these results are doubtful; see the notes after them.", "values": {"surface_energy_J_per_m2": 0.51, "work_function_eV": null, "tensile_surface_stress_averaged_over_directions_N_per_m": -0.1, "outer_atoms_move_out_from_slab_middle_A": {"Bi": -1.48}}, "structure": {"cell": {"a": 10.593}, "sites": [["Ba", "16c", 0.0734, 0.0734, 0.0734], ["Bi", "12a", 0.375, 0, 0.25]], "relaxed_in": "r²SCAN+rVV10", "starting_structure": "a measured one from the Crystallography Open Database", "slab": {"atoms": 28, "thickness_A": 10.6, "surface_cell": {"a": 10.59, "b": 10.59, "gamma": 90.0}}}, "ground_state": {"method": "r²SCAN+rVV10", "program": "dft", "energy_above_hull_meV_per_atom": 22, "magnetic_order": "none"}, "notes_on_the_results": {"notes": ["The crystal has next to no gap, but the slab has one of 0.95 eV, and its Fermi level is taken at the middle of that. So its levels are unreliable, and aren't given as values.", "Relaxing forms new Bi–Bi bonds of 3.04 Å.", "It moves Bi atoms by up to 2.4 Å, so the values are of a face that has rearranged, and may no longer end as it was cut.", "The remaining notes are on the crystal's structure and ground state.", "The crystal lies 22 meV per atom above another structure of this formula, one built by analogy with a form of Ba₄P₃, in space group Pbam.", "Spin–orbit coupling takes the ground state's density of states at the Fermi level from 1.05 to 0.56 per eV per atom. So large a change may come from a sharp peak, and is then unreliable."]}, "run_times": {"this_property": ["The learned potential PET-OMat, first guess at the structure, which DFT may not use (14 atoms): 11 s on 4 vCPUs (Intel Xeon).", "The learned potential PET-OMat, screening and relaxations of candidate slabs, 3 runs (at most 112 atoms): from 61 s (1 face) to 4.0 min (8 faces) on 16 vCPUs, summing to 6.1 min.", "r²SCAN+rVV10 relaxation in a fixed cell, 4 runs (cell with vacuum): from 75 s to 3.1 min (both of those: 28 atoms, 16 k-points, 5 steps) on 16 vCPUs (Intel Xeon), summing to 9.9 min.", "r²SCAN+rVV10 single point, 7 runs: from 82 s (28 atoms, 36 k-points, cell with vacuum) to 3.1 min (42 atoms, 24 k-points, cell with vacuum) on 16 vCPUs (Intel Xeon), summing to 15 min.", "r²SCAN+rVV10 single point with band energies, 2 runs (28 atoms, 36 k-points, cell with vacuum): 2.8 min (bands at 12 k-points) and 3.0 min (bands at 14 k-points) on 16 vCPUs (Intel Xeon).", "Together these used 9.7 vCPU-hours.", "These runs were for 4 cuts of its faces together."]}}